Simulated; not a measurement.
{"fragment": "AlH(CH3)Cl", "formula": "AlCH4Cl", "face": "RuAl(100)", "about": "Part of a network of reactions for the thermal atomic layer deposition of RuAl on itself. The slab was cut from the crystal at rev-vdW-DF2's lattice (a = 2.993 Å), and is 8.8 Å thick, with its lowest 57% of atoms held and Al outermost. In rev-vdW-DF2 it had the lowest surface energy of 8 endings of 5 low-index faces that aren't polar, each in its smallest cell, at chemical potentials midway between those of the film's equilibria with its two neighbouring solids. In rev-vdW-DF2's tests of this slab with Cl, CO and an adatom, a finer k-mesh than the energies' moved an energy of adsorption by up to 0.02 eV (0.9%), a wider cell (where the site was the same) by 0.02 eV (0.9%), and more held layers by 0.02 eV (1.2%), where the percentages are of those energies' mean size.", "method": "Plane-wave PAW DFT. rev-vdW-DF2 made the structures and vibrations, from starts that learned potentials proposed, and r²SCAN+rVV10, optB88-vdW and RPBE are single points on those structures. optB88-vdW is close kin to rev-vdW-DF2, so their agreement shows little, and RPBE has no dispersion, so it binds large fragments too weakly. A star marks what is adsorbed. Each fragment is alone in its cell on a clean face, where a film that grows is crowded and rough. Energies are electronic, with no zero-point energy unless they say so. The slab is Al48Ru36, with its lowest 48 atoms held, in a cell of 1.07 nm² by 27.5 Å, with a dipole correction. Its k-mesh is 2×2 shifted for structures and 3×3 for energies, which are extrapolated from a Gaussian smearing of 0.2 eV. Each energy had a search for lower electronic states. rev-vdW-DF2's also tested for a magnet, and the other methods have spin only where it found one. Free molecules and solids were relaxed in rev-vdW-DF2 too, in cells and meshes of their own, and each method has one cutoff for them and the slab. Atoms count as bonded within 1.22 times the sum of their covalent radii plus 0.1 Å, and hollows of different stacking aren't told apart. Wavenumbers are with the slab held still, so by the reduced mass the stretch of a bond to one of its atoms is too low, by up to about half where that atom is much the lighter.", "search": "The learned potential PET-MAD relaxed 112 starts, which were made by docking it at random sites. It then tried 64 changes to the lowest. Another learned potential relaxed 144 more starts. DFT relaxed 4 of the proposed structures.", "known_errors": ["Against 9 binding energies of H, O and small molecules on Ru, Rh and Ir, derived from measurements, the mean absolute error was 0.33 eV (29% of the mean size) in rev-vdW-DF2, 0.49 (43%) in r²SCAN+rVV10, 0.33 (29%) in optB88-vdW and 0.29 (25%) in RPBE. In rev-vdW-DF2, all of them were too strong. RPBE's error is mostly that of NH₃ and two alkanes, which it binds too weakly or not at all. In rev-vdW-DF2, 7 differences between them of over 0.2 eV (0.61 on average) were 25% off, and 100% had the right sign. So rev-vdW-DF2 missed our pass mark (0.2 eV and 25%, with differences under 50% off and 85% right in sign). Trends between faces are barely tested. No measured case had a halogen, a precursor or a large ligand, or was on Mo or a compound.", "In all 26 whole reactions that were checked against tabulated enthalpies (of metal halides, carbonyls and RuO₄), all four methods put the way from the gaseous precursor to the film too far uphill, by a mean 1.6 to 1.9 eV a molecule (47% to 57% of the mean size). Their spread doesn't show this error, and how it's shared among the steps is unknown.", "A random 75 early fragments were searched again, about three times as hard and from another seed. In rev-vdW-DF2 that found a state over 0.1 eV lower (3% of a mean formation energy) in 6 of them, by at most 0.8 eV. The larger ones among them had had about 50 to 65 starts on PET-MAD, where later ones have 112."], "first_starts_that_became_something_else_on_PET-MAD": {"Al(CH3)Cl* + H*": 14}, "adsorption_energy_eV": {"reaction": "AlH(CH3)Cl(g) → AlH(CH3)Cl*", "rev-vdW-DF2": -2.28, "r²SCAN+rVV10": -2.49, "optB88-vdW": -2.3, "RPBE": -1.61, "range": "0.88 eV, 41% of their mean size (0.21 eV without RPBE)", "signs": "agree"}, "formation_energy_eV": {"reaction": "Al(solid) + CH4(g) + HCl(g) → AlH(CH3)Cl* + 0.5 H2(g)", "rev-vdW-DF2": -2.31, "r²SCAN+rVV10": -2.44, "optB88-vdW": -2.53, "RPBE": -1.6, "range": "0.93 eV, 42% of their mean size (0.22 eV without RPBE)", "signs": "agree"}, "desorption": {"about": "Whole, by detailed balance with an ideal gas, assuming that every collision sticks with no barrier, on 15 sites a nm². It may react sooner. The adsorbate's atoms vibrate harmonically on a rigid slab, with imaginary modes and those under 50 cm⁻¹ raised to that, which understates the entropy of what is loosely bound.", "°C": [200, 300, 400], "rev-vdW-DF2_zero_point_change_on_adsorbing_eV": 0.05, "free_energy_of_adsorption_at_10_Pa_eV": {"rev-vdW-DF2": [-0.87, -0.59, -0.32], "r²SCAN+rVV10": [-1.08, -0.8, -0.52], "optB88-vdW": [-0.89, -0.61, -0.33], "RPBE": [-0.21, 0.08, 0.35]}, "log10_rate_constant_per_s": {"rev-vdW-DF2": [-5.4, -1.3, 1.5], "r²SCAN+rVV10": [-7.6, -3.1, 0.0], "optB88-vdW": [-5.5, -1.4, 1.4], "RPBE": [1.8, 4.6, 6.5], "range": [9.4, 7.7, 6.5], "range_without_RPBE": [2.2, 1.8, 1.5]}}, "in_rev-vdW-DF2": {"bonded": "Al to 4 Al and 1 Ru; Cl to 1 Al; H to 1 Al", "bonds_to_the_slab_Å": {"Al1–Al(s)": [2.58, 2.82, 2.83, 3.04], "Al1–Ru(s)": [2.59], "Cl6–Al(s)": [2.42], "H7–Al(s)": [1.76]}, "own_bonds_Å": {"Al1–C2": 1.98, "C2–H3": 1.1, "C2–H4": 1.1, "C2–H5": 1.1, "Al1–Cl6": 2.31, "Al1–H7": 1.76}, "bader_charge_e": -0.4, "bader_charges_e": {"Al1": 2.07, "C2": -0.71, "H3": -0.01, "H4": 0.01, "H5": -0.02, "Cl6": -0.89, "H7": -0.85}, "work_function_eV": {"clean": 3.36, "with_it": 3.79}, "d_band_centre_of_the_bonded_atoms_when_clean_eV": -1.24, "largest_move_of_a_slab_atom_Å": 0.42, "wavenumbers_cm-1": "68 87 95 113 150 176 221 232 339 606 615 631 679 1181 1263 1305 1387 1393 2916 2979 2999", "poses_and_their_eV_above_it_on_the_structures_mesh": [["Al to 4 Al and 1 Ru; Cl to 1 Al; H to 1 Al", 0.0], ["Al to 2 Al; Cl to 1 Al; H to 1 Al", 0.56]], "structure_Å": "Al1 0.00 0.00 1.74; C2 -1.08 -0.90 3.13; H3 -0.76 -1.94 3.26; H4 -0.94 -0.38 4.10; H5 -2.17 -0.91 2.94; Cl6 2.16 0.12 2.56; H7 -0.32 1.72 1.89; Ru(s) 0.10 -0.23 -0.84; Al(s) -0.35 2.01 0.16; Al(s) 2.32 0.19 0.15; Al(s) -2.13 -0.70 0.01; Al(s) 0.53 -2.44 0.02"}, "run_times": ["a search for a fragment's poses with the learned potential PET-MAD (91 atoms): 409 s on 16 vCPUs (AMD EPYC).", "relaxations with a learned potential, and not DFT (91 atoms): 23 s on one shared H100.", "rev-vdW-DF2 relaxation of a slab, 5 runs (84 to 91 atoms): 28 to 282 s each on 16 vCPUs (AMD EPYC).", "rev-vdW-DF2 single point on a slab, with a search for lower electronic states, 3 runs (84 to 91 atoms): 16 to 387 s each on 16 vCPUs (AMD EPYC).", "r²SCAN+rVV10 single point on a slab, with a search for lower electronic states, 2 runs (84 to 91 atoms): 105 to 165 s each on 16 vCPUs (AMD EPYC).", "optB88-vdW single point on a slab, with a search for lower electronic states, 2 runs (84 to 91 atoms): 30 to 73 s each on 16 vCPUs (AMD EPYC).", "RPBE single point on a slab, with a search for lower electronic states, 2 runs (84 to 91 atoms): 25 to 55 s each on 16 vCPUs (AMD EPYC).", "rev-vdW-DF2 force constants of an adsorbate by finite differences in the DFT code, 2 runs (91 atoms): 345 to 507 s each on 16 vCPUs (AMD EPYC)."]}